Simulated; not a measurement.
{"formula": "Mg6AuIn2", "space_group": "P-62m", "property": "electric field gradients and quadrupole couplings", "method": {"name": "r²SCAN", "program": "dft", "known_error": "These runs use's own PAW data, which differ from the ground state's."}, "notes": ["The gradients are for atoms at rest. Vzz is the tensor's principal value of largest size. A coupling is the size of eQVzz/h, for the isotope's tabulated quadrupole moment Q (Stone, IAEA, INDC(NDS)-0833, 2021). A site's number counts its element's sites in the structure's order.", "Spin–orbit coupling is left out, which can move the gradients at and beside Au and In. In our tests it moved some heavy elements' by next to nothing, and Bi's in Bi₂Se₃ by over half."], "caution": "Some of these results are doubtful; see the notes after them.", "values": {"sites": {"Mg1": {"Vzz_1e21_V_per_m2": -0.35, "asymmetry": 0.97, "isotope": "25Mg", "quadrupole_coupling_size_MHz": 1.7, "highest_NQR_line_MHz": 0.452}, "Mg2": {"Vzz_1e21_V_per_m2": -0.39, "asymmetry": 0.95, "isotope": "25Mg", "quadrupole_coupling_size_MHz": 1.87, "highest_NQR_line_MHz": 0.499}, "Au": {"Vzz_1e21_V_per_m2": 17.5, "asymmetry": 0.0, "Vzz_axis": "along c", "isotope": "197Au", "quadrupole_coupling_size_MHz": 231, "highest_NQR_line_MHz": 116}, "In": {"Vzz_1e21_V_per_m2": 13.9, "asymmetry": 0.0, "isotope": "115In", "quadrupole_coupling_size_MHz": 259, "highest_NQR_line_MHz": 43.1}}}, "structure": {"cell": {"a": 8.06, "c": 3.438}, "sites": [["Mg", "3f", 0.3663, 0, 0], ["Mg", "3g", 0.7362, 0, 0.5], ["Au", "1a", 0, 0, 0], ["In", "2d", "1/3", "2/3", 0.5]], "relaxed_in": "r²SCAN", "starting_structure": "a calculated one from the Alexandria database"}, "ground_state": {"method": "r²SCAN", "program": "dft", "energy_above_hull_meV_per_atom": 0, "magnetic_order": "none"}, "notes_on_the_results": {"notes": ["At Au, a coarser mesh of k-points changes the gradient by 6%.", "By Löwdin's projections in the DFT code, Au's d orbitals hold 9.82 electrons, and dxy + dx²−y² − (dxz + dyz)/2 − dz² is −0.03, with z along the axis of Vzz. These counts move charge from anions to cations, so they compare only between sites with like neighbours, and to about 0.03 electron. A positive imbalance makes Vzz more positive, but uneven p orbitals, which aren't counted, often outweigh it.", "The gradient at Au is less sure than the known error says. Those of linear gold(I) were 11 to 38% too small, and those of square-planar gold(III) up to 1.9 mm/s off, most of all where the measured one is near zero.", "At Mg1, Mg2 and In, a coarser mesh of k-points may change the gradient by up to a quarter, or by 0.04 × 10²¹ V/m² where it is small.", "Where the asymmetry is near 1, Vzz's sign and axis say little."]}, "run_times": {"this_property": ["r²SCAN single point with electric field gradients (9 atoms, 2,400 k-points): 1.7 min on 4 vCPUs (Intel Xeon).", "r²SCAN single point with electric field gradients on a coarser k-mesh as a check (9 atoms, 1,216 k-points): 73 s on 4 vCPUs (Intel Xeon).", "r²SCAN single point (9 atoms, 504 k-points): 34 s on 4 vCPUs (AMD EPYC).", "Together these used 14 vCPU-minutes."]}}